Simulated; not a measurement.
{"formula": "BaSmCuS3", "space_group": "Cmcm", "property": "Bader charges", "method": {"name": "r²SCAN, with Bader's analysis of the density", "program": "our DFT code", "known_error": "In our tests on ten compounds of lanthanides with 4f in the core, our DFT code's charge on the lanthanide was 0.03 to 0.08 e higher than VASP's, and no other element's differed by more."}, "notes": ["A Bader charge is not an oxidation state: in a salt it's usually smaller, and in an alloy it also counts how the atoms share the space.", "Our own script averages the atoms' charges, and gives any maximum of the density on a bond between two like atoms of a non-metal or metalloid to those atoms.", "The remaining notes are on the crystal's structure and ground state.", "Sm is calculated as trivalent, with its 4f electrons held in the core, so their moment and levels are left out. Its PAW file is pslibrary's, regenerated with an added f projector that was set by agreement with VASP.", "Sm's empty 4f level may really lie below the conduction band, and narrow the gap.", "r²SCAN puts Cu's and Ag's filled d levels too high, so such a compound's gap is typically 0.6 to 1.1 eV too narrow, and can close."], "caution": "The crystal's structure or ground state is in some doubt; see the notes after the results.", "values": {"mean_charges_e": {"Ba": 1.5, "Sm": 1.92, "Cu": 0.4, "S": -1.27}, "mean_basin_volumes_Å3": {"Ba": 26.3, "Sm": 17.2, "Cu": 13.7, "S": 28.8}}, "structure": {"cell": {"a": 4.057, "b": 13.561, "c": 10.436}, "sites": [["Ba", "4c", 0, 0.2557, 0.25], ["Sm", "4a", 0, 0, 0], ["Cu", "4c", 0, 0.5317, 0.25], ["S", "4c", 0, 0.9331, 0.25], ["S", "8f", 0, 0.367, 0.5693]], "relaxed_in": "r²SCAN", "starting_structure": "a calculated one from the Open Quantum Materials Database"}, "ground_state": {"method": "r²SCAN", "program": "our DFT code", "energy_above_hull_meV_per_atom": 0, "magnetic_order_without_4f_moments": "none"}, "notes_on_the_results": {"notes": ["The remaining notes are on the crystal's structure and ground state.", "Learned potentials relaxed some other structures of this formula and put them higher, and DFT didn't calculate them, so one may still be lower."]}, "run_times": {"this_property": ["Our DFT code, r²SCAN single point with Bader charges (12 atoms, 144 k-points): 25 s on 4 vCPUs (AMD EPYC)."]}}